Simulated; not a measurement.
{"formula": "LaMg2Ni2", "space_group": "I4/mmm", "property": "electric field gradients and quadrupole couplings", "method": {"name": "r²SCAN", "program": "our DFT code", "known_error": "In our tests on 74 crystals, 83 quadrupole couplings of various elements lay typically 10% from the measured ones, and within 25% four times in five, though small ones can be far off."}, "notes": ["The gradients are for atoms at rest. Vzz is the tensor's principal value of largest size. A coupling is the size of eQVzz/h, for the isotope's tabulated quadrupole moment Q (Stone, IAEA, INDC(NDS)-0833, 2021).", "The gradient at Ni is less sure than the known error says. In our repeats of gradients over 0.3 × 10²¹ V/m² that passed our other checks, our DFT code's and VASP's sizes differed by over a quarter at 17 of 48 sites of Ni and 12 of 44 of Ir, against 4% of all others."], "caution": "Some of these results are doubtful; see the notes after them.", "structure": {"cell": {"a": 4.078, "c": 11.72}, "sites": [["La", "2a", 0, 0, 0], ["Mg", "4d", 0, 0.5, 0.25], ["Ni", "4e", 0, 0, 0.4]], "relaxed_in": "r²SCAN", "starting_structure": "a calculated one from the Alexandria database"}, "values": {"sites": {"La": {"Vzz_1e21_V_per_m2": 6.81, "asymmetry": 0.0, "Vzz_axis": "along c", "isotope": "139La", "quadrupole_coupling_size_MHz": 33.9, "highest_NQR_line_MHz": 7.27}, "Mg": {"Vzz_1e21_V_per_m2": -0.15, "asymmetry": 0.0, "isotope": "25Mg", "quadrupole_coupling_size_MHz": 0.73, "highest_NQR_line_MHz": 0.219}, "Ni": {"Vzz_1e21_V_per_m2": -2.71, "asymmetry": 0.0, "isotope": "61Ni", "quadrupole_coupling_size_MHz": 10.6, "highest_NQR_line_MHz": 5.3}}}, "ground_state": {"method": "r²SCAN", "program": "our DFT code", "energy_above_hull_meV_per_atom": 46, "magnetic_order": "none"}, "notes_on_the_results": {"notes": ["At Mg and Ni, a coarser mesh of k-points may change the gradient by up to a quarter, or by 0.04 × 10²¹ V/m² where it is small.", "The remaining notes are on the crystal's structure and ground state.", "Another structure of this formula, one from Alexandria in space group C2/m, lies 34 meV per atom below the crystal."]}, "run_times": {"this_property": ["Our DFT code, r²SCAN single point with electric field gradients, 2 runs (5 atoms): 43 s (1,944 k-points) and 54 s (4,000 k-points) on 4 vCPUs (Intel Xeon)."]}}